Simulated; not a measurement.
{"formula": "Ba2Sr3Ca6", "space_group": "Immm", "property": "plasma frequency and Fermi velocity", "method": {"name": "r²SCAN", "program": "The DFT code and BoltzTraP2 26.3.1", "known_error": "In our tests on 28 metals, its plasma frequencies missed the measured ones by 13% in the median and were mostly too high, most of all in the magnets Fe and FeSn, at 1.7 and 2.6 times the measured."}, "notes": ["BoltzTraP2 interpolated the bands from 485 irreducible k-points. The sums over the Fermi surface are at 300 K, without spin–orbit coupling. The plasma frequency is Drude's, unscreened. All electrons are taken to have one mean free path λ, which isn't calculated. Correlations that make electrons heavier are left out.", "These are the figures of the magnetic order that is given, and can change much with that order."], "caution": "The crystal's structure or ground state is in some doubt; see the notes after the results.", "structure": {"cell": {"a": 4.177, "b": 13.848, "c": 19.619}, "sites": [["Ba", "4i", 0, 0, 0.1951], ["Sr", "2b", 0, 0.5, 0.5], ["Sr", "4j", 0.5, 0, 0.3941], ["Ca", "4g", 0, 0.2481, 0], ["Ca", "8l", 0, 0.2406, 0.3336]], "relaxed_in": "r²SCAN", "starting_structure": "a calculated one from the Alexandria database"}, "values": {"plasma_frequency_eV": 1.63, "rms_fermi_velocity_1e5_m_per_s": 2.36, "resistivity_times_mean_free_path_1e-16_ohm_m2": 49.4, "lowest_plasma_frequency_eV": 1.28, "highest_plasma_frequency_eV": 1.91, "resistivity_times_mean_free_path_along_best_axis_1e-16_ohm_m2": 41.8, "resistivity_times_mean_free_path_along_worst_axis_1e-16_ohm_m2": 69.8}, "ground_state": {"method": "r²SCAN", "program": "dft", "energy_above_hull_meV_per_atom": 63, "magnetic_order": "antiferromagnetic"}, "notes_on_the_results": {"notes": ["The plasma frequency is 1.91 eV along b, 1.64 along a and 1.28 along c, with a root mean square of 1.63. On their own k-mesh, these sums have 0.94 states per eV and atom at the Fermi level.", "The resistivity times λ is 41.8 × 10⁻¹⁶ Ω m² along b, 44.5 along a and 69.8 along c, with a harmonic mean of 49.4.", "The remaining notes are on the crystal's structure and ground state.", "DFT often gives a metal weak moments that the real one lacks, so this one's may not be real."]}, "run_times": {"this_property": ["r²SCAN single point with band energies, 7 runs (11 atoms, 160 k-points, spin-polarised): from 98 s (bands at 31 k-points) to 4.1 min (bands at 485 k-points) on 16 vCPUs, summing to 20 min.", "BoltzTraP2, band interpolation and Boltzmann transport, 4 runs (11 atoms, 22 bands): from 3 s (31 irreducible k-points) to 5 s (485 irreducible k-points) on 4 vCPUs, summing to 16 s.", "Together these used 5.2 vCPU-hours."]}}